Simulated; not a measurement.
{"formula": "Y3Ni2", "space_group": "Cmmm", "property": "magnetic moments under pressure", "method": {"name": "r²SCAN, from cells of slightly less and more volume with the shape and atoms relaxed, at 0 K", "program": "dft", "known_error": "In our tests of r²SCAN on three strongly magnetic metals, the net moment's fall with pressure was within 12% of the measured one in two of them, but three times too small in YFe₂, and in 29 crystals whose d ln m/d ln V was 1 or more, another meta-GGA found no magnetic order in half, and typically differed by a factor of two in the rest."}, "notes": ["The remaining notes are on the crystal's structure and ground state.", "r²SCAN can give a metal moments that are too large, or that the real one lacks, and can choose the wrong order."], "structure": {"cell": {"a": 4.246, "b": 14.359, "c": 3.754}, "sites": [["Y", "2a", 0, 0, 0], ["Y", "4j", 0, 0.3461, 0.5], ["Ni", "4i", 0, 0.1996, 0]], "relaxed_in": "r²SCAN", "starting_structure": "a calculated one from the Alexandria database"}, "values": {"log_moment_slope_with_log_volume": 1.36, "hydrostatic_bulk_modulus_GPa": 64.2}, "ground_state": {"method": "r²SCAN", "program": "dft", "energy_above_hull_meV_per_atom": 32, "magnetic_order": "ferromagnetic"}, "notes_on_the_results": {"notes": ["With 2% less and more volume (steps of 0.02 in ln V), and the shape and atoms relaxed, in the same magnetic order, the pressure changes by +1.33 and −1.24 GPa, which is a bulk modulus of 64.2 GPa. Each 1% of volume changes a by 0.14%, b by 0.47% and c by 0.39%.", "The integral of the spin density's size, which is 0.15 μB per atom, changes by −3.05% when squeezed and by +2.40% when stretched, so d ln m/d ln V is 1.36. The net moment changes by −0.016 and +0.011 μB per formula unit.", "The remaining notes are on the crystal's structure and ground state.", "Another structure of this formula, a measured one (COD 2106470) in space group P4_12_12, lies 30 meV per atom below the crystal."]}, "run_times": {"this_property": ["r²SCAN relaxation in a fixed cell, 8 runs (5 atoms, 792 k-points, spin-polarised): from 20 s to 38 s (both of those: 2 steps) on 16 vCPUs (Intel Xeon), summing to 4.1 min."]}}